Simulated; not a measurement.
{"property": "how strain changes a point defect's energies", "host": "fcc Cu", "formula": "Cu", "defect": "Si on a site of Cu", "symbol": "Si_Cu", "method": "Plane-wave PAW DFT, in a supercell of 108 sites with 6×6×6 k-points, Methfessel–Paxton smearing of 0.2 eV and the defect's own symmetry, at 0 K and without vibrations, dispersion or spin–orbit coupling. It started on that site and was rattled and relaxed, and no other site was searched. PBEsol relaxed the atoms to 0.005 eV/Å without strain, and to 0.01 at each strain of the series. r²SCAN and RPBE each moved the atoms again, without strain. Each method has its own lattice and elastic constants, and its cutoff's middle is 390 eV in PBEsol, 450 eV in r²SCAN and 390 eV in RPBE. Each relaxed cell was searched for lower electronic states of that symmetry. A strained one starts from the unstrained structure and magnetic order, so another form may come lower under strain. Dipoles come from the stress less the perfect supercell's, averaged over the defect's own symmetry.", "known_error": "On about 4×4×4 k-points the main method (PBEsol, or RPBE in Fe, Co and Ni) missed 63 measured volumes of solutes and vacancies in elemental metals by just over 25% of their mean size on average, with every clear sign right, which narrowly fails a mark that was set beforehand. It was worst in iron and for both vacancies that were checked, whose contractions came out about twice the measured ones. No compound was checked. The series' departures from straight lines depend on the k-mesh, and are unsure.", "definitions": "Strain and stress are positive in tension. The conventional cell's a lies along x and its b in the plane of x and y, and tensors are listed as xx, yy, zz, yz, xz and xy. The elastic dipole is minus the formation energy's slope in the strain, with the atoms' chemical potentials fixed. The relaxation volume is that energy's slope in the pressure, where 1 Å³ is 6.24 meV/GPa. It's the crystal's change of volume at a fixed number of sites. An atom's listed neighbours are only its nearest, and may leave out bonds that are over about a tenth longer. Under biaxial strain the crystal is a film on the named plane with a free face, and under uniaxial stress a bar along the named direction with free sides, both by linear elasticity.", "notes": [], "host_crystal": {"space_group": "Fm-3m", "a_b_c_Å": {"PBEsol": [3.563, 3.563, 3.563], "r²SCAN": [3.576, 3.576, 3.576], "RPBE": [3.673, 3.673, 3.673]}, "volume_per_atom_Å3": {"PBEsol": 11.31, "r²SCAN": 11.43, "RPBE": 12.39}, "bulk_modulus_GPa": {"PBEsol": 168, "r²SCAN": 163, "RPBE": 124}, "elastic_constants_in_PBEsol_GPa": {"C11": 210, "C12": 148, "C44": 93}}, "structure_in_PBEsol": {"point_group_within_0.04_Å": "m-3m", "in_words": "One Si has 12 Cu at 2.51 Å, and lies on a site of Cu, which in the perfect crystal has 12 neighbours at a mean 2.52 Å.", "nearest_atoms_Å": ["Si 0.00 0.00 0.00", "Cu 1.78 1.78 0.00", "Cu 1.78 0.00 1.78", "Cu 1.78 0.00 -1.78", "Cu -1.78 1.78 0.00", "Cu -1.78 -1.78 0.00", "Cu 0.00 -1.78 -1.78", "Cu -1.78 0.00 1.78", "Cu 0.00 1.78 1.78", "Cu 0.00 -1.78 1.78", "Cu 1.78 -1.78 0.00", "Cu -1.78 0.00 -1.78", "Cu 0.00 1.78 -1.78"]}, "Bader_charges_and_volumes_in_PBEsol": "Si +0.25 e and 12.2 Å³", "elastic_dipole_eV": {"PBEsol": [0.9, 0.9, 0.9, 0.0, 0.0, 0.0], "r²SCAN": [0.8, 0.8, 0.8, 0.0, 0.0, 0.0], "RPBE": [0.2, 0.2, 0.2, 0.0, 0.0, 0.0]}, "relaxation_volume_Å3": {"PBEsol": 0.8, "r²SCAN": 0.8, "RPBE": 0.3}, "slopes_of_the_formation_energy": {"meV_per_%_of_biaxial_strain": {"(1 1 1)": {"PBEsol": -11, "r²SCAN": -10, "RPBE": -3}}, "meV_per_%_of_strain_under_uniaxial_stress": {"[1 0 0]": {"PBEsol": -2, "r²SCAN": -1, "RPBE": 0}}}, "agreement_of_the_methods": "Each of the defect's volumes and slopes has 3 methods. Of the 2 that aren't close to zero, they agree on every sign, and their range is a median 73% of the largest size.", "series_in_PBEsol": {"hydrostatic_pressure": {"volume_change_%": [-1.5, 0.0, 1.5], "pressure_GPa": [2.62, 0.0, -2.42], "defect": {"change_in_formation_energy_meV": [14, 0, -13], "mean_distance_from_Si_to_its_12_nearest_Cu_Å": [2.501, 2.513, 2.526]}}, "biaxial_strain_on_(1 1 1)": {"strain_%": [-2.0, -1.0, 0.0, 1.0, 2.0], "stress_GPa": [-7.39, -3.45, 0.0, 3.0, 5.59], "volume_change_per_unit_strain": 1.28, "defect": {"change_in_formation_energy_meV": [6, 7, 0, -15, -37], "mean_distance_from_Si_to_its_12_nearest_Cu_Å": [2.493, 2.503, 2.513, 2.524, 2.535]}}, "uniaxial_stress_along_[1 0 0]": {"strain_%": [-1.0, 0.0, 1.0], "stress_GPa": [-0.84, 0.0, 0.92], "volume_change_per_unit_strain": 0.17, "defect": {"change_in_formation_energy_meV": [-3, 0, -6], "mean_distance_from_Si_to_its_12_nearest_Cu_Å": [2.512, 2.513, 2.515]}}}, "run_times": ["PBEsol relaxation, in the DFT code (108 atoms): 44 s on 16 vCPUs (AMD EPYC).", "PBEsol relaxation and search for lower states of the perfect supercell, in the DFT code (108 atoms): 97 s on 16 vCPUs (AMD EPYC).", "PBEsol relaxation and search for lower states, in the DFT code (108 atoms): 152 s on 16 vCPUs (AMD EPYC).", "PBEsol relaxations and searches for lower states under strain of the perfect supercell, in the DFT code, 3 runs (108 atoms): 188 to 778 s each on 16 vCPUs (AMD EPYC).", "PBEsol relaxations and searches for lower states under strain, in the DFT code, 3 runs (108 atoms): 328 to 862 s each on 16 vCPUs (AMD EPYC).", "r²SCAN relaxation and search for lower states of the perfect supercell, in the DFT code (108 atoms): 186 s on 16 vCPUs (AMD EPYC).", "r²SCAN relaxation and search for lower states, in the DFT code (108 atoms): 354 s on 16 vCPUs (AMD EPYC).", "RPBE relaxation and search for lower states of the perfect supercell, in the DFT code (108 atoms): 114 s on 16 vCPUs (AMD EPYC).", "RPBE relaxation and search for lower states, in the DFT code (108 atoms): 323 s on 16 vCPUs (AMD EPYC)."]}